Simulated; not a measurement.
{"material": "amorphous SiO₂/largely crystalline HfO₂ with an oxide layer of 75% Nb and 25% B", "family": "dipole layers between amorphous silica and largely crystalline hafnia", "design": {"dopant": "Nb", "codopant": "B", "share": 25}, "added_cations_1e14_per_cm2": {"B": 1.81, "Nb": 5.44}, "method": "Learned potentials made this structure. NEP89 quenched the two films, and PET-MAD relaxed them, and then, with every mass set to 25 u, melted the middle of the stack at 5000 K, held it at 3200 K for 4.5 ps, cooled it to 1400 K in 9 ps and then to 100 K, and relaxed it. r²SCAN at 500 eV (PAW, Γ point, dipole correction) then relaxed it for up to 12 steps, towards 0.12 eV/Å. Atoms tagged 0 stayed where the potentials put them, and those tagged 2 moved as one body. The undoped stacks' and crystalline oxides' values were calculated beforehand in the DFT code, with the same PAW files. A threshold shift is the vacuum step of a blank, which is the same stack with a layer of HfO₂, less this stack's.", "check_against_measurements": "This method missed its check: for six elements, differences between mean shifts were 0.32 V off, where 0.25 was allowed and predicting no change gives 0.44. That supports a large change's direction, and not its size. The other quantities are unchecked. No measured shift was compared for B. No measured shift was compared for Nb.", "limits": "There is no silicon channel, gate metal or fixed charge, and the layer was put at the interface by hand. The potentials have no explicit long-range electrostatics. PET-MAD's energies favour large dipoles more than r²SCAN's do, so it probably exaggerates differences between layers. The slab's free faces can set its gap. The melt's height is fixed by an assumed volume for each oxide, which the added thickness mostly repeats.", "note": "This is one small glass. Its step scatters from glass to glass by 0.6 to 1.2 V, depending on the layer, so only the mean of many is a prediction. A state's shares are as the DFT code divides it among the atoms, and another division would give other shares.", "zero_of_the_shifts": "The blank only adds HfO₂ to HfO₂, which should shift nothing, yet its vacuum step lies 0.26 ± 0.05 V from that of the stack with no layer, for an unknown cause. So the zero of these shifts is unsure by about that much, and those from the blank were mostly more negative than the measured ones. This layer's mean shift is negative from the blank and positive from the stack with no layer, so the calculation doesn't show which way it moves a threshold.", "threshold_shift_of_all_cells_V": {"mean": -0.247, "standard_error": 0.063, "cells": 122, "mean_from_the_stack_with_no_layer": 0.011}, "r2SCAN": {"vacuum_step_hafnia_less_silica_eV": -1.206, "slab_gap_eV": 2.982, "highest_filled_state_shares": {"O": 0.95, "Si": 0.0, "Hf": 0.04, "Nb": 0.0, "B": 0.0}, "lowest_empty_state_shares": {"O": 0.32, "Si": 0.02, "Hf": 0.01, "Nb": 0.65, "B": 0.0}, "threshold_shift_V": -0.295, "largest_force_left_eV_per_angstrom": 0.116, "dopants": {"B": {"effective_coordination_number": 2.9, "oxygen_bond_angstrom": 1.363, "share_of_its_oxygens_on_Si": 0.83, "share_of_its_oxygens_on_Hf": 0.0}, "Nb": {"effective_coordination_number": 4.66, "oxygen_bond_angstrom": 1.928, "share_of_its_oxygens_on_Si": 0.46, "share_of_its_oxygens_on_Hf": 0.46}}, "Si_O_Si_bridges": 37, "oxygens_on_one_Si": 22, "O_O_bonds": 0}, "structure_from_the_learned_potentials": {"cell_angstrom": [10.5, 10.5, 30.0], "elements": "O Si O O O O Si O O O Si O O O Si O O Si O Si O Si O O O Si O Si Si O Si Si O O O O Si O O O O O Si O O O O O Si Si Si Si O O O O O O O O Si O O Si Si Si O O Si O Si O O Hf O Hf Hf Hf Hf O Hf O Hf Hf O O Hf O Hf O Hf O Hf O O Hf O O O Hf O Hf O O O O O O O O O O Hf O O O O O O O O O O O Hf Hf Hf O Hf O O Hf O O O O Hf O Hf O Hf O O O O O Nb B O O O O O O O O O Nb O O O Nb Nb O Nb O Nb B O O", "tags": "01010000100110100100010101110100001000111101111011010101101111101001001111221122122112121211222211111221222112212122211112221221111212111222212111111111111111111111111111", "positions_angstrom": [[2.121, 7.28, 5.461], [5.826, 8.208, 10.145], [10.264, 1.556, 8.196], [2.957, 6.013, 12.934], [2.691, 8.242, 7.951], [8.355, 8.876, 7.016], [4.831, 10.38, 6.345], [0.05, 10.174, 6.235], [6.446, 0.965, 12.706], [6.27, 8.581, 8.584], [0.687, 0.964, 6.972], [1.568, 4.98, 10.96], [1.214, 2.462, 10.264], [10.127, 7.461, 5.832], [2.51, 10.211, 13.104], [0.096, 8.623, 8.248], [5.405, 4.219, 6.611], [5.97, 5.439, 10.281], [1.073, 3.748, 7.801], [0.381, 2.865, 8.955], [3.674, 9.359, 5.766], [8.542, 3.69, 10.625], [3.021, 3.514, 5.938], [6.674, 6.869, 10.587], [0.8, 4.905, 5.477], [2.267, 6.769, 15.845], [9.438, 0.179, 14.845], [5.564, 10.092, 12.636], [0.868, 6.426, 6.045], [4.597, 5.172, 11.124], [1.425, 3.586, 6.226], [3.498, 0.993, 8.568], [4.831, 1.484, 5.871], [4.603, 10.494, 7.937], [6.097, 9.357, 11.267], [6.742, 6.724, 6.854], [9.913, 8.779, 6.786], [4.023, 2.496, 8.17], [1.596, 0.725, 12.203], [0.441, 0.045, 16.973], [9.975, 8.81, 13.519], [9.33, 4.616, 11.698], [6.857, 8.356, 7.098], [4.268, 7.73, 10.435], [0.77, 4.277, 13.323], [9.532, 3.683, 9.364], [7.077, 4.293, 10.36], [1.055, 6.288, 7.664], [5.82, 2.351, 16.54], [0.309, 5.159, 11.966], [1.317, 7.613, 8.554], [0.714, 7.82, 13.377], [0.813, 2.128, 5.823], [1.999, 8.672, 12.848], [2.126, 0.716, 7.715], [2.502, 0.071, 14.682], [3.32, 0.994, 10.161], [6.137, 9.443, 6.102], [8.27, 2.193, 11.146], [1.673, 7.333, 10.091], [2.33, 1.771, 11.196], [9.421, 5.114, 15.376], [1.916, 1.979, 18.303], [5.452, 5.758, 7.224], [7.971, 1.472, 12.553], [3.242, 7.932, 6.433], [4.287, 6.706, 6.618], [5.549, 9.304, 14.07], [4.372, 2.923, 6.626], [5.309, 5.519, 8.831], [9.462, 10.098, 16.373], [0.194, 6.71, 12.346], [4.304, 4.507, 20.841], [7.744, 5.729, 19.152], [2.563, 3.36, 22.518], [4.313, 4.775, 23.004], [2.482, 3.096, 20.323], [9.533, 3.144, 20.357], [4.313, 10.022, 23.017], [6.067, 5.887, 22.723], [6.096, 8.417, 20.47], [9.562, 3.357, 22.522], [0.813, 4.772, 23.004], [2.606, 8.437, 20.46], [7.338, 3.011, 16.304], [2.563, 0.635, 22.721], [9.614, 8.322, 20.467], [4.312, 8.648, 24.489], [1.798, 1.44, 16.327], [7.809, 3.399, 24.476], [4.357, 0.336, 18.841], [6.059, 4.509, 18.979], [9.564, 2.106, 24.106], [2.562, 8.608, 22.534], [4.309, 3.403, 24.474], [0.814, 10.02, 23.017], [0.846, 1.942, 20.674], [2.632, 4.537, 18.954], [6.144, 9.969, 19.181], [0.968, 5.785, 19.179], [7.899, 9.713, 20.903], [7.815, 4.772, 23.007], [0.812, 6.206, 24.534], [9.597, 9.668, 19.011], [4.314, 0.964, 24.534], [6.06, 3.362, 22.52], [6.06, 8.61, 22.534], [3.502, 0.567, 16.941], [2.73, 6.999, 18.991], [0.814, 0.962, 24.535], [0.816, 3.401, 24.474], [4.383, 5.721, 17.324], [2.563, 7.353, 24.113], [5.976, 6.97, 19.004], [7.818, 6.206, 24.537], [9.563, 0.629, 22.726], [6.065, 0.635, 22.723], [9.572, 1.728, 18.907], [0.822, 4.473, 20.826], [7.616, 1.982, 20.391], [0.809, 9.72, 20.91], [9.564, 5.885, 22.719], [9.561, 8.606, 22.532], [4.313, 6.208, 24.533], [5.972, 3.105, 20.358], [7.812, 10.02, 23.019], [6.063, 2.11, 24.104], [7.907, 7.198, 20.535], [0.724, 0.494, 19.211], [7.91, 6.171, 17.13], [8.383, 2.588, 13.688], [2.564, 2.111, 24.103], [4.311, 9.716, 20.835], [2.562, 5.887, 22.718], [1.023, 7.034, 14.767], [9.586, 4.573, 18.909], [7.951, 0.422, 19.074], [7.813, 0.961, 24.539], [9.565, 7.353, 24.113], [0.813, 8.648, 24.489], [6.065, 7.356, 24.115], [5.786, 1.86, 18.119], [7.808, 8.647, 24.49], [4.345, 7.196, 20.786], [3.982, 10.431, 12.471], [5.52, 1.098, 15.567], [4.346, 5.875, 19.296], [9.458, 10.05, 13.642], [1.17, 6.248, 17.022], [8.162, 0.168, 17.08], [3.198, 8.056, 15.811], [2.432, 2.845, 14.932], [3.137, 5.301, 15.421], [5.183, 9.185, 17.134], [9.782, 7.022, 18.597], [9.421, 8.45, 16.195], [10.432, 2.522, 15.964], [8.938, 3.305, 15.347], [4.755, 3.611, 16.185], [0.834, 7.19, 20.631], [4.212, 1.936, 20.175], [3.057, 6.358, 11.111], [4.475, 9.795, 15.684], [8.932, 0.168, 12.565], [9.588, 6.666, 16.658], [3.05, 2.889, 12.188], [2.573, 4.057, 13.609], [4.151, 4.83, 16.369], [2.522, 9.874, 19.029], [7.82, 4.465, 20.86]]}, "structure_after_r2SCAN": {"cell_angstrom": [10.5, 10.5, 30.0], "elements": "O Si O O O O Si O O O Si O O O Si O O Si O Si O Si O O O Si O Si Si O Si Si O O O O Si O O O O O Si O O O O O Si Si Si Si O O O O O O O O Si O O Si Si Si O O Si O Si O O Hf O Hf Hf Hf Hf O Hf O Hf Hf O O Hf O Hf O Hf O Hf O O Hf O O O Hf O Hf O O O O O O O O O O Hf O O O O O O O O O O O Hf Hf Hf O Hf O O Hf O O O O Hf O Hf O Hf O O O O O Nb B O O O O O O O O O Nb O O O Nb Nb O Nb O Nb B O O", "tags": "01010000100110100100010101110100001000111101111011010101101111101001001111221122122112121211222211111221222112212122211112221221111212111222212111111111111111111111111111", "positions_angstrom": [[2.121, 7.28, 5.461], [5.861, 8.234, 10.15], [10.264, 1.556, 8.196], [3.018, 6.017, 12.947], [2.691, 8.242, 7.951], [8.355, 8.876, 7.016], [4.831, 10.38, 6.345], [0.05, 10.174, 6.235], [6.563, 1.006, 12.687], [6.27, 8.581, 8.584], [0.687, 0.964, 6.972], [1.645, 4.999, 10.959], [1.207, 2.459, 10.278], [10.127, 7.461, 5.832], [2.653, 10.222, 13.101], [0.096, 8.623, 8.248], [5.405, 4.219, 6.611], [6.001, 5.456, 10.276], [1.073, 3.748, 7.801], [0.381, 2.865, 8.955], [3.674, 9.359, 5.766], [8.605, 3.733, 10.647], [3.021, 3.514, 5.938], [6.701, 6.888, 10.57], [0.8, 4.905, 5.477], [2.52, 6.732, 15.827], [9.661, 0.181, 14.871], [5.686, 10.132, 12.612], [0.868, 6.426, 6.045], [4.638, 5.209, 11.138], [1.425, 3.586, 6.226], [3.498, 0.993, 8.568], [4.831, 1.484, 5.871], [4.603, 10.494, 7.937], [6.19, 9.39, 11.241], [6.742, 6.724, 6.854], [9.913, 8.779, 6.786], [4.023, 2.496, 8.17], [1.681, 0.716, 12.236], [0.698, -0.008, 16.972], [10.181, 8.842, 13.511], [9.429, 4.655, 11.699], [6.857, 8.356, 7.098], [4.304, 7.785, 10.457], [0.896, 4.252, 13.335], [9.55, 3.712, 9.354], [7.128, 4.328, 10.4], [1.055, 6.288, 7.664], [6.038, 2.305, 16.539], [0.417, 5.16, 12.002], [1.317, 7.613, 8.554], [0.897, 7.826, 13.402], [0.813, 2.128, 5.823], [2.186, 8.661, 12.842], [2.126, 0.716, 7.715], [2.669, 0.063, 14.682], [3.316, 0.985, 10.155], [6.137, 9.443, 6.102], [8.384, 2.232, 11.179], [1.691, 7.341, 10.09], [2.347, 1.774, 11.195], [9.655, 5.052, 15.395], [2.183, 1.896, 18.328], [5.452, 5.758, 7.224], [8.097, 1.491, 12.577], [3.242, 7.932, 6.433], [4.287, 6.706, 6.618], [5.696, 9.315, 14.022], [4.372, 2.923, 6.626], [5.309, 5.519, 8.831], [9.717, 10.049, 16.381], [0.32, 6.704, 12.415], [4.605, 4.34, 20.836], [8.008, 5.58, 19.149], [2.872, 3.156, 22.513], [4.622, 4.57, 22.999], [2.773, 2.928, 20.308], [9.831, 3.014, 20.352], [4.622, 9.817, 23.013], [6.376, 5.682, 22.719], [6.394, 8.265, 20.456], [9.87, 3.152, 22.517], [1.122, 4.567, 22.999], [2.899, 8.288, 20.453], [7.564, 2.966, 16.357], [2.871, 0.43, 22.717], [9.929, 8.154, 20.454], [4.62, 8.443, 24.484], [2.021, 1.407, 16.339], [8.118, 3.195, 24.472], [4.657, 0.199, 18.808], [6.33, 4.38, 18.973], [9.872, 1.901, 24.101], [2.871, 8.404, 22.529], [4.618, 3.198, 24.47], [1.123, 9.816, 23.013], [1.155, 1.767, 20.704], [2.951, 4.41, 18.957], [6.446, 9.845, 19.19], [1.27, 5.646, 19.178], [8.21, 9.53, 20.898], [8.124, 4.568, 23.002], [1.121, 6.002, 24.53], [9.913, 9.53, 19.011], [4.622, 0.759, 24.529], [6.369, 3.158, 22.515], [6.369, 8.405, 22.529], [3.723, 0.497, 16.935], [3.013, 6.878, 18.99], [1.122, 0.758, 24.531], [1.124, 3.196, 24.47], [4.628, 5.656, 17.315], [2.872, 7.149, 24.108], [6.261, 6.847, 18.987], [8.127, 6.002, 24.533], [9.872, 0.425, 22.722], [6.374, 0.43, 22.719], [9.873, 1.592, 18.943], [1.119, 4.297, 20.799], [7.883, 1.832, 20.374], [1.114, 9.539, 20.901], [9.873, 5.68, 22.715], [9.87, 8.401, 22.528], [4.622, 6.003, 24.528], [6.24, 2.943, 20.337], [8.12, 9.815, 23.015], [6.372, 1.906, 24.1], [8.214, 7.036, 20.512], [1.027, 0.354, 19.226], [8.221, 6.134, 17.17], [8.542, 2.576, 13.726], [2.873, 1.906, 24.098], [4.616, 9.534, 20.822], [2.87, 5.682, 22.714], [1.239, 7.049, 14.796], [9.876, 4.46, 18.905], [8.268, 0.263, 19.116], [8.122, 0.756, 24.534], [9.873, 7.148, 24.108], [1.122, 8.443, 24.484], [6.374, 7.151, 24.11], [5.958, 1.801, 18.11], [8.117, 8.442, 24.486], [4.643, 7.015, 20.783], [4.107, 10.48, 12.45], [5.732, 1.074, 15.544], [4.629, 5.722, 19.3], [9.634, 10.065, 13.661], [1.46, 6.151, 16.997], [8.421, 0.096, 17.118], [3.44, 8.026, 15.807], [2.587, 2.85, 14.932], [3.4, 5.279, 15.38], [5.453, 9.181, 17.113], [10.148, 6.935, 18.589], [9.686, 8.408, 16.208], [10.644, 2.479, 16.023], [9.157, 3.256, 15.382], [4.979, 3.559, 16.157], [1.139, 7.007, 20.658], [4.492, 1.763, 20.198], [3.1, 6.394, 11.126], [4.681, 9.767, 15.68], [9.034, 0.17, 12.609], [9.889, 6.62, 16.663], [3.106, 2.892, 12.145], [2.716, 4.05, 13.603], [4.394, 4.782, 16.346], [2.821, 9.753, 19.028], [8.112, 4.296, 20.844]]}, "run_times": ["melt and quench of 2 cells with the learned potential PET-MAD, 64 runs (170 atoms): 2,084 to 5,626 s each on 4 vCPUs (AMD EPYC, Intel Xeon).", "r²SCAN relaxation, 126 runs (170 atoms): 123 to 1,141 s each on 16 vCPUs (AMD EPYC, Intel Xeon).", "HSE06 single point, 4 runs (170 atoms): 560 to 1,243 s each on 16 vCPUs (Intel Xeon)."]}